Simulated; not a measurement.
{"formula": "C12H24N2O6S2V", "space_group": "P1", "property": "band gap and magnetic moments under pressure", "method": {"name": "r²SCAN+rVV10, from cells of slightly less and more volume with the shape and atoms relaxed, at 0 K", "program": "dft", "known_error": "In our tests of r²SCAN on nine mostly stiff crystals without moments, the gap's dE/d ln V was on average 1.0 eV from the measured one and its dE/dP 7 meV per GPa, though a soft crystal's error per GPa can be many times that, and those tests say nothing of a magnet's slopes."}, "notes": ["Its molecules, chains or layers are only weakly bound to one another, so the modulus, and any slope per GPa, is rough.", "The remaining notes are on the crystal's structure and ground state.", "Without a U, the gap in r²SCAN+rVV10 of a compound with moments on an open d shell can be several times too narrow.", "r²SCAN+rVV10 can choose the wrong magnetic order, or give one to a crystal that really has none."], "caution": "Some of these results are doubtful; see the notes after them.", "structure": {"cell": {"a": 6.563, "b": 7.524, "c": 8.861, "alpha": 77.9, "beta": 77.37, "gamma": 79.05}, "sites": [["N", "1a", 0.0049, -0.0081, -0.0032], ["N", "1a", -0.0009, 0.1191, 0.2735], ["H", "1a", 0.0563, 0.8269, 0.7195], ["H", "1a", 0.0304, 0.8334, 0.2965], ["H", "1a", 0.055, 0.0267, 0.8777], ["H", "1a", 0.1295, 0.482, 0.388], ["H", "1a", 0.2657, 0.9098, 0.3013], ["H", "1a", 0.2828, 0.8123, 0.0467], ["H", "1a", 0.2953, 0.0516, 0.0157], ["H", "1a", 0.2852, 0.1935, 0.2945], ["H", "1a", 0.2805, 0.4013, 0.7156], ["H", "1a", 0.4337, 0.3913, 0.5217], ["H", "1a", 0.5185, 0.246, 0.6891], ["H", "1a", 0.4463, 0.7677, 0.7489], ["H", "1a", 0.473, 0.437, 0.1668], ["H", "1a", 0.4913, 0.6907, 0.5667], ["H", "1a", 0.6022, 0.5497, 0.7277], ["H", "1a", 0.6458, 0.5203, 0.2175], ["H", "1a", 0.6422, 0.7546, 0.943], ["H", "1a", 0.6933, 0.9795, 0.8573], ["H", "1a", 0.8743, 0.4523, 0.3803], ["H", "1a", 0.8928, 0.1702, 0.5862], ["H", "1a", 0.9658, 0.6139, 0.7972], ["H", "1a", 0.8955, 0.0969, 0.3766], ["H", "1a", 0.9354, 0.3618, 0.6512], ["H", "1a", 0.9792, 0.7082, 0.0563], ["V", "1a", 0.7987, 0.2263, 0.0712], ["C", "1a", 0.0025, 0.2691, 0.5672], ["C", "1a", 0.0291, 0.3774, 0.4002], ["C", "1a", 0.1272, 0.2592, 0.2736], ["C", "1a", 0.1276, 0.9415, 0.2447], ["C", "1a", 0.1516, 0.3852, 0.1144], ["C", "1a", 0.1952, 0.9457, 0.0698], ["C", "1a", 0.3811, 0.3124, 0.6373], ["C", "1a", 0.5603, 0.6902, 0.6681], ["C", "1a", 0.7046, 0.8637, 0.1757], ["C", "1a", 0.7678, 0.8392, 0.8968], ["C", "1a", 0.8777, 0.8397, 0.0326], ["C", "1a", 0.9147, 0.7606, 0.7604], ["O", "1a", 0.0266, 0.3805, 0.0233], ["O", "1a", 0.2835, 0.493, 0.0799], ["O", "1a", 0.61, 0.4009, 0.2085], ["O", "1a", 0.6263, 0.7297, 0.2572], ["O", "1a", 0.6402, 0.0297, 0.1996], ["O", "1a", 0.7076, 0.2876, 0.9116], ["S", "1a", 0.2432, 0.1333, 0.6218], ["S", "1a", 0.7935, 0.7978, 0.5893]], "relaxed_in": "r²SCAN+rVV10", "starting_structure": "a measured one from the Crystallography Open Database"}, "values": {"gap_slope_with_pressure_meV_per_GPa": -48.1, "gap_slope_with_log_volume_eV": 0.63, "least_direct_gap_slope_with_log_volume_eV": 0.59, "log_moment_slope_with_log_volume": null, "hydrostatic_bulk_modulus_GPa": 13.1}, "ground_state": {"method": "r²SCAN+rVV10", "program": "dft", "energy_above_hull_meV_per_atom": 116, "band_gap_eV": 2.36, "magnetic_order": "ferromagnetic", "kind_of_order_is_decided_in_this_method": false}, "notes_on_the_results": {"notes": ["With 2% less and more volume (steps of 0.02 in ln V), and the shape and atoms relaxed, in the same magnetic order, the pressure changes by +0.29 and −0.24 GPa, which is a bulk modulus of 13.1 GPa. Each 1% of volume changes a by 0.38%, b by 0.13% and c by 0.34%, and the angles too.", "The r²SCAN+rVV10 gap changes by −13 meV when squeezed and by +12 meV when stretched, so dE/d ln V is 0.63 eV and dE/dP is −48.1 meV per GPa.", "The least direct gap changes by −13 meV when squeezed and by +11 meV when stretched, so its dE/d ln V is 0.59 eV and its dE/dP is −45.3 meV per GPa.", "The moments are too weak for a slope, at 0.029 μB per atom. From the squeezed cell to the stretched one, the integral of the spin density's size is 0.029, 0.029 and 0.029 μB per atom.", "A slope of under 1 eV in the volume is within the method's error, so even its sign is unsure.", "The remaining notes are on the crystal's structure and ground state.", "Its volume ends 7% smaller than in the measured structure from which it began. The calculation leaves out thermal and zero-point expansion.", "The magnetic order is undecided, since the lowest states are too close to rank with confidence."]}, "run_times": {"this_property": ["r²SCAN+rVV10 relaxation in a fixed cell, 9 runs (47 atoms, 100 k-points, spin-polarised): from 78 s (1 step) to 7.6 min (10 steps) on 16 vCPUs (Intel Xeon), summing to 48 min.", "r²SCAN+rVV10 single point with band energies, 3 runs (47 atoms, 100 k-points, spin-polarised): from 98 s (bands at 47 k-points) to 3.1 min (bands at 79 k-points) on 16 vCPUs (Intel Xeon), summing to 7.1 min.", "Together these used 15 vCPU-hours."]}}